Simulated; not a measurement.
{"formula": "Sc3AlO6", "space_group": "Cmc2_1", "property": "band gap under pressure", "method": {"name": "r²SCAN, from cells of slightly less and more volume with the shape and atoms relaxed, at 0 K", "program": "dft", "known_error": "In our tests of r²SCAN on nine mostly stiff crystals without moments, the gap's dE/d ln V was on average 1.0 eV from the measured one and its dE/dP 7 meV per GPa, though a soft crystal's error per GPa can be many times that."}, "notes": ["The remaining notes are on the crystal's structure and ground state.", "The gap in r²SCAN is typically 20 to 30% too narrow, by our tests."], "caution": "Some of these results are doubtful; see the notes after them.", "structure": {"cell": {"a": 8.264, "b": 10.385, "c": 5.065}, "sites": [["Sc", "4a", 0, 0.1003, 0], ["Sc", "8b", 0.192, 0.3962, 0.0557], ["Al", "4a", 0, 0.3023, 0.585], ["O", "4a", 0, 0.2861, 0.2408], ["O", "4a", 0, 0.4574, 0.7288], ["O", "8b", 0.1595, 0.2305, 0.7631], ["O", "8b", 0.1618, 0.0227, 0.2779]], "relaxed_in": "r²SCAN", "starting_structure": "a calculated one from the Alexandria database"}, "values": {"gap_slope_with_pressure_meV_per_GPa": 3.3, "gap_slope_with_log_volume_eV": -0.57, "least_direct_gap_slope_with_log_volume_eV": -0.49, "hydrostatic_bulk_modulus_GPa": 174}, "ground_state": {"method": "r²SCAN", "program": "dft", "energy_above_hull_meV_per_atom": 73, "band_gap_eV": 4.7, "magnetic_order": "none"}, "notes_on_the_results": {"notes": ["With 2% less and more volume (steps of 0.02 in ln V), and the shape and atoms relaxed, the pressure changes by +3.67 and −3.30 GPa, which is a bulk modulus of 174 GPa. Each 1% of volume changes a by 0.32%, b by 0.43% and c by 0.25%.", "The r²SCAN gap changes by +14 meV when squeezed and by −9 meV when stretched, so dE/d ln V is −0.57 eV and dE/dP is 3.3 meV per GPa.", "The least direct gap changes by +12 meV when squeezed and by −7 meV when stretched, so its dE/d ln V is −0.49 eV and its dE/dP is 2.8 meV per GPa. The two sides differ, so that slope is rough.", "A slope of under 1 eV in the volume is within the method's error, so even its sign is unsure.", "The remaining notes are on the crystal's structure and ground state.", "The crystal lies 73 meV per atom above another structure of this formula, one from Alexandria in space group R-3."]}, "run_times": {"this_property": ["r²SCAN relaxation in a fixed cell, 6 runs (20 atoms, 192 k-points): from 17 s (2 steps) to 33 s (5 steps) on 16 vCPUs (AMD EPYC), summing to 2.5 min.", "r²SCAN single point with band energies, 3 runs (20 atoms, 48 k-points): from 10 s (bands at 47 k-points) to 12 s (bands at 48 k-points) on 16 vCPUs (AMD EPYC), summing to 32 s.", "Together these used 49 vCPU-minutes."]}}